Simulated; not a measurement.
{"formula": "In2NpBr6", "space_group": "P2_1/c", "property": "magnetic ground state among collinear orders", "method": {"name": "r²SCAN+rVV10", "program": "dft", "known_error": "On compounds of Ce, Yb and the actinides in our tests, it told rightly whether a magnet has a net moment or is an antiferromagnet in 29 of 41, and gave moments to 30 of 43 that have no magnetic order."}, "notes": ["The moments are spins alone, and a site's is that within a sphere whose radius is about 0.4 of its atom's shortest bond.", "A label such as Br1 counts that element's sites, in the structure's order.", "The values with spin–orbit coupling rest on a further run, with no atom moved and the spins started along c. All the others leave it out. A small change in an actinide's spin doesn't show that the coupling matters little.", "A partly filled 5f shell has several states in r²SCAN, and a calculation can end in one that is up to 0.1 eV per atom above the lowest, with another gap and another ranking of the magnetic orders.", "The moments on neptunium are the spins alone, without the orbital moment, which opposes the spin and is usually as large or larger. The real moments on neptunium, and their order, may be quite different, or they may vanish.", "r²SCAN puts the filled 5f levels of neptunium too high and the empty ones too low, so the real gap may be much wider than r²SCAN's, as it was by 1.5 to 2 eV in our tests of three dioxides."], "caution": "Some of these results are doubtful; see the notes after them.", "values": {"magnetic_order": "ferromagnetic", "kind_of_order_is_decided_in_this_method": false, "net_moment_μB_per_formula_unit": 3.0, "magnetisation_T": 0.11, "site_moments_μB": {"Np": 2.98, "Br1": -0.03, "Br2": -0.03}, "with_spin_orbit": {"sizes_of_spin_moments_μB": {"Np": 2.83}, "net_spin_moment_μB_per_formula_unit": 2.88}, "without_it_on_the_same_k_points": {"sizes_of_spin_moments_μB": {"Np": 2.98}, "net_spin_moment_μB_per_formula_unit": 3.0}, "list_of_orders": [{"order": "parallel spins", "energy_meV_per_magnetic_atom": 0}, {"order": "spins opposed in all of the Np–Np pairs at 7.40 Å and none at 7.47 Å", "energy_meV_per_magnetic_atom": 0.5}, {"order": "spins opposed in all of the Np–Np pairs at 7.40 Å and all at 7.47 Å", "energy_meV_per_magnetic_atom": 0.5}, {"order": "spins opposed in all of the Np–Np pairs at 7.40 Å and half at 7.47 Å", "energy_meV_per_magnetic_atom": 0.6}]}, "structure": {"cell": {"a": 7.398, "b": 7.855, "c": 12.716, "beta": 124.17}, "sites": [["In", "4e", 0.2815, 0.0842, 0.7598], ["Np", "2a", 0, 0, 0], ["Br", "4e", 0.1619, 0.0133, 0.2553], ["Br", "4e", 0.2325, 0.7041, 0.044], ["Br", "4e", 0.3503, 0.1904, 0.0417]], "relaxed_in": "r²SCAN+rVV10", "starting_structure": "a calculated one from the Open Quantum Materials Database"}, "ground_state": {"method": "r²SCAN+rVV10", "program": "dft", "energy_above_hull_meV_per_atom": 82}, "notes_on_the_results": {"notes": ["By their coarse meshes of k-points, the list's energies can be several meV off.", "The crystal's relaxation moved far from the starting structure.", "The magnetic order is undecided, since the lowest states are too close to rank with confidence. One of them has opposed spins and no net moment, and the values are for another. The spins lie 7.4 Å or more apart and hardly couple, so they would be paramagnetic at all but the lowest temperatures.", "This is the lowest state found from seven collinear starts. The list's distances and energies, per Np, are from rougher runs with fewer k-points, on the structure relaxed from parallel spins. With the full k-points, and relaxed only where that promised a gain, the best other state lies 0.5 meV per Np higher. The gap depends on the order: in r²SCAN+rVV10 and on the same k-points, another state, with opposed spins and no net moment, has a gap that is 0.07 eV wider. The list leaves out further states, from +0.6 up."]}}